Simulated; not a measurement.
{"formula": "SiO2", "space_group": "P3_221", "property": "point defect", "of": {"defect": "B on Si's site"}, "method": {"name": "HSE06 supercell at one k-point, with the atoms relaxed from where r²SCAN left them after a search in PBEsol, and corrected for its size, with r²SCAN's changes of energy in a larger supercell of 162 atoms", "program": "VASP 6.6.1, with our DFT code for the band gap and the permittivities, and pydefect 0.10.1 for the correction", "known_error": "Only two deep acceptors' levels were checked, which were 0.06 and 0.13 eV deeper than measured; it binds localised holes less deeply than our study in r²SCAN, by up to 2 eV in the widest gaps; those tests had no larger supercell and no relaxation in the hybrid."}, "notes": ["Charges from +3 to −1 were calculated, in a supercell of 72 atoms whose images lie 9.8 Å apart. There, at one mean-value k-point, away from Γ, VASP relaxed 25 defect structures with PBEsol, and then, with r²SCAN, the best at each charge that the defect held. A relaxation stops, often at its first step in the second functional, once it is predicted to gain under 4 meV more in the first or 8 meV in the second, and that gain is counted. One that runs out of steps may have up to 50 meV left. The size correction (after Kumagai and Oba) uses a static permittivity of 4.4 to 4.6 by axis.", "The remaining notes are on the crystal's structure and ground state.", "The gap in r²SCAN is typically 20 to 30% too narrow, by our tests."], "caution": "Some of these results are doubtful; see the notes after them.", "values": {"host_band_gap_eV": 7.81, "stable_charges": [2, 0, -1], "further_charges_may_be_stable": true, "transition_levels": [{"charges": "+2/0", "above_valence_band_eV": 0.48, "below_conduction_band_eV": 7.33}, {"charges": "0/-1", "above_valence_band_eV": 1.8, "below_conduction_band_eV": 6.01}], "capture_of_a_carrier": {"charge_before": 0, "captures": "electron", "zero_phonon_line_eV": 6.01, "relaxation_energy_eV": 1.59, "mean_phonon_energy_meV": 105, "huang_rhys_factor": 15.2, "classical_barrier_to_nonradiative_capture_eV": 3.06, "emission_peak_if_radiative_eV": 4.41, "emission_width_at_300_K_eV": 0.98}}, "structure": {"cell": {"a": 4.923, "c": 5.418}, "sites": [["Si", "3a", 0.4693, 0, "2/3"], ["O", "6c", 0.1448, 0.7315, 0.5483]], "relaxed_in": "r²SCAN", "starting_structure": "a measured one from the Crystallography Open Database"}, "ground_state": {"method": "r²SCAN", "program": "our DFT code", "energy_above_hull_meV_per_atom": 0, "magnetic_order": "none"}, "notes_on_the_results": {"notes": ["VASP then relaxed the perfect cell and six of the defect's structures in HSE06, on the same lattice. The perfect cell's atoms moved by up to 0.02 Å, which gained 0.05 eV, and the defect's structures were given the same moves beforehand. The valence-band top is the perfect cell's highest level, moved by r²SCAN's step from its k-point to the true top. The gap of 7.81 eV is HSE06's by our DFT code on r²SCAN's structure, plus the 0.03 eV by which relaxing widened it at the cell's k-point.", "With r²SCAN, VASP also relaxed the states that are stable or nearly so in a larger supercell, of 162 atoms whose images lie 13.8 Å apart, and corrected them likewise. That changed their energies by +0.62 eV at +2, −0.06 eV at 0 and −0.03 eV at −1. HSE06 wasn't run in that cell, and its energies at those charges are given the same changes.", "As the Fermi level rises through the gap, the defect's charge goes from +2 to 0, then −1. (+2/0) lies 0.48 eV above the valence-band top and 7.33 eV below the conduction-band bottom. It takes more than one electron at once (negative U), and there the charge +1 lies 0.16 eV higher. (0/−1) lies 1.80 eV above the valence-band top and 6.01 eV below the conduction-band bottom.", "Counting from the valence-band top, the study from r²SCAN's energies, in HSE06's gap of 7.78 eV on r²SCAN's structure, has (0/−1) at 2.92 eV. That study's energy at a charge of 0 isn't plain r²SCAN's, whose self-interaction tends to spread a carrier. The trapped hole's energy is taken from its orbital, as calculated in the same structure without that carrier.", "At a charge of −1, it has 4 O at 1.46 Å, where Si had 4 O at 1.61 Å. At a charge of 0, with one unpaired electron and 68% of the atoms' spin on one O, it has 4 O at 1.41 to 1.63 Å, where Si had 4 O at 1.61 Å. At a charge of +2, with one unpaired electron and 92% of the atoms' spin on two O, it has 3 O at 1.30 to 1.53 Å, where Si had 4 O at 1.61 Å, and lies 0.6 Å off the site, and one O atom has moved 2.1 Å off its site.", "At a charge of +3 the run of a structure that isn't among the stable ones in r²SCAN didn't finish soundly, and is left out.", "The defect's own relaxation in HSE06 gained 0.10 eV at +2, 0.29 eV at +1, 0.01 eV at 0 and 0.01 eV at −1. With self-interaction taken out, the study in r²SCAN traps a hole 2.92 eV from the valence-band top, at a charge of 0. Methods can differ by half an eV or more on such a carrier, even on one structure.", "At a charge of 0 the defect can capture an electron from the conduction-band bottom, which frees 6.01 eV. The atoms then move, by 1.6 amu^½ Å in mass-weighted distance, and give 1.59 eV to phonons, so the emission peaks at 4.41 eV. Of that relaxation, 0.40 eV is the correction for the cell's size, mostly for the ions' polarisation beyond it. The motion and its forces are only those within the cell. By the forces that set off that motion, the phonons' mean energy is 105 meV, and so the Huang–Rhys factor is 15. That makes the band 0.96 eV wide at half its height in the cold, and 0.98 eV at 300 K. The two states' parabolas cross 3.1 eV up, which is the classical barrier to capture without light. Any error in HSE06's gap passes into these energies. Stiff modes rule the phonons' mean energy, so the Huang–Rhys factor is a lower bound. In our one test, HSE06 put the emission of C in GaN 0.6 eV too low.", "At a charge of +2 the larger supercell changed the energy by far more than is usual, so the two cells may have relaxed to different structures, and the energies and levels there are less sure. Only the nearest neighbours are listed, so longer bonds may be left out.", "No starting structure put a second hole into the first one's distortion, so a state with two may lie lower than any here, which would deepen its level or add one.", "In the study in r²SCAN, the last hole at a charge of +2 is bound hardly more deeply, if at all, than one that traps itself in the perfect crystal, which gains 0.68 eV with its self-interaction avoided. So it may belong or pass to the host, and that charge may not be stable. HSE06 often makes so wide a gap too narrow, by a few tenths of an eV or, in the widest, by over 2 eV, so levels may lie further from one edge or both than is given, and one just inside the true gap may be missed."]}, "run_times": {"this_property": ["Our DFT code, r²SCAN single point (9 atoms, 5×5×5 k-mesh): 3 s on 4 vCPUs (AMD EPYC).", "Our DFT code, HSE06 single point with band energies (9 atoms, 4×4×4 k-mesh, bands at 3 k-points): 11 s on 16 vCPUs (AMD EPYC).", "Our DFT code, r²SCAN single point with band energies (9 atoms, 180 k-points, bands at 4 k-points): 4 s on 4 vCPUs (AMD EPYC).", "Our DFT code, r²SCAN DFPT Γ-point phonons, permittivity and Born charges with their ground state (9 atoms, 5×5×5 k-mesh, 5×5×5 k-mesh for the density and further k-points of its own for the field's response): 11 s on 16 vCPUs (AMD EPYC).", "pydefect, finite-size charge corrections, 43 runs: 1 to 3 s each on 4 vCPUs, summing to 93 s.", "Its runs, timed or not, include those on the perfect crystal, and the semilocal search for the defect's structures."]}}